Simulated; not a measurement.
{"formula": "Sr3RhAg2", "space_group": "Pnma", "property": "orbital make-up of the electronic states", "method": {"name": "r²SCAN, with Löwdin's projections of the states", "program": "our DFT code", "known_error": "In our tests on 61 crystals, our DFT code and VASP agreed within 0.05 eV on a centre and 1 point on a share nine times in ten, but another choice of orbitals often changes a share by 10 to 60% of itself, and typically moves a centre by 0.1 eV, or by 0.3 for an early metal's d and 0.7 for a metal's p."}, "notes": ["Our DFT code projects the states on free atoms' orbitals, made orthogonal by Löwdin's method, and our own script averages over energy, so counts and shares are approximate.", "A shell's centre is the mean energy of the middle 80% of its filled states, over all its element's atoms, and its marks are the means around their 10% and 90% points. Its count includes its share of the bonds, so a formally empty shell has one too.", "Energies are from the Fermi level, and states are counted down to −12 eV. A shell may have gaps between its marks, so its centre is a mean and needn't be a level. Weight in a distant band can pull a mark far out, and the centre too.", "Densities of states are of both spins, and are converged to about 5%, except beside narrow peaks and in dips. Those at the Fermi level are averaged over about 0.1 eV, so beside a steep edge they take in its tail.", "The rest of the states lies in shells that aren't named, such as most elements' outer s, or in no orbital, as between the atoms. Most metals' empty p shells aren't projected on, so their neighbours' counts and shares take in part of that weight.", "The empty d shell of Sr is projected on for the shares, and not for the counts.", "The d shell of Sr is wide enough to take in part of the neighbours' states, so its weight at the Fermi level can be too high."], "values": {"filled_shells": {"Rh 4d": {"electrons_per_atom": 9.0, "centre_eV": -1.5, "lower_mark_eV": -2.8, "upper_mark_eV": -1.0}, "Ag 4d": {"electrons_per_atom": 9.9, "centre_eV": -4.91, "lower_mark_eV": -5.1, "upper_mark_eV": -4.7}}, "states_at_the_fermi_level_per_eV_per_atom": 0.65, "mean_states_per_eV_per_atom_in_ranges_from_the_fermi_level": {"−1.5 to 0 eV": 0.92, "−0.3 to 0 eV": 0.51, "0 to 0.3 eV": 0.62, "0 to 1.5 eV": 0.74}, "shares_at_the_fermi_level_percent": {"Sr 4d": 47, "Rh 4d": 15, "Ag 4d": 2, "the rest": 36}, "states_at_the_fermi_level_per_eV_per_atom_of_its_element": {"Sr 4d": 0.61, "Rh 4d": 0.59, "Ag 4d": 0.045}}, "structure": {"cell": {"a": 12.766, "b": 4.489, "c": 12.638}, "sites": [["Sr", "4c", 0.0503, 0.25, 0.13], ["Sr", "4c", 0.2305, 0.25, 0.7952], ["Sr", "4c", 0.3873, 0.25, 0.0492], ["Rh", "4c", 0.1245, 0.25, 0.3707], ["Ag", "4c", 0.3006, 0.25, 0.4932], ["Ag", "4c", 0.4859, 0.25, 0.811]], "relaxed_in": "r²SCAN", "starting_structure": "a calculated one from the Alexandria database"}, "ground_state": {"method": "r²SCAN", "program": "our DFT code", "energy_above_hull_meV_per_atom": 16, "magnetic_order": "none"}, "notes_on_the_results": {"notes": ["Within 1.5 eV of the Fermi level the density of states, per eV and atom and averaged over about 0.1 eV, is highest (3.15) at −1.45 eV. It stays above half of that from −1.78 to −1.27 eV, which reaches beyond those 1.5 eV. Within 1.5 eV of the Fermi level it is lowest (0.22) at −0.40 eV."]}, "run_times": {"this_property": ["Our DFT code, r²SCAN single point with density of states, 2 runs (24 atoms, 72 k-points, 540-point k-mesh for the density of states): 3.9 to 5.1 min each on 16 vCPUs (Intel Xeon).", "Of these, the runs added for the analysis of the shells (methods run: r²SCAN) used 81 vCPU-minutes.", "Of these, the runs added for the analysis of the Fermi level (methods run: r²SCAN) used 62 vCPU-minutes.", "A calculation may also rest on runs that weren't added for it."]}}